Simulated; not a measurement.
{"formula": "Zn3TeSe2", "space_group": "Cc", "property": "effective masses", "method": {"name": "r²SCAN+rVV10 without spin–orbit coupling or phonons, as the bare bands' conductivity masses, averaged over each edge's carriers at 300 K", "program": "The DFT code and BoltzTraP2 26.3.1", "known_error": "In our tests against HSE06 with spin–orbit coupling, r²SCAN's mean masses were 8% off for the electrons of 12 semiconductors and 13% off for the holes of nine, which were mostly too light."}, "notes": ["A carrier's mass is the harmonic mean over directions.", "The distance to the next band is the least at one k-point, among the states within 0.1 eV of the edge.", "Spin–orbit coupling on its heavy atoms can change the masses markedly.", "The remaining notes are on the crystal's structure and ground state.", "The gap in r²SCAN+rVV10 is typically 20 to 30% too narrow, by our tests.", "With spin–orbit coupling a gap in r²SCAN+rVV10 is usually too narrow, so it needn't be nearer the real one than the gap without."], "values": {"electron_mass_mₑ": 0.13, "electron_masses_by_direction_mₑ": {"at 30° from c": 0.13, "at 30° from the normal to the bc plane": 0.13, "along b": 0.13}, "electron_density_of_states_mass_mₑ": 0.12, "effective_density_of_conduction_states_at_300_K_per_cm3": 1.1e+18, "conduction_bottom_at": "Γ", "distance_to_the_next_conduction_band_eV": 0.8, "hole_mass_mₑ": 0.58, "hole_masses_by_direction_mₑ": {"at 2° from the normal to the ab plane": 0.3, "at 2° from a": 1.1, "along b": 1.1}, "hole_density_of_states_mass_mₑ": 0.98, "effective_density_of_valence_states_at_300_K_per_cm3": 2.4e+19, "valence_top_at": "Γ", "distance_to_the_next_valence_band_eV": 0.01}, "structure": {"cell": {"a": 7.088, "b": 12.277, "c": 7.085, "beta": 109.43}, "sites": [["Zn", "4a", 0, 0.0824, 0], ["Zn", "4a", 0.0215, 0.2409, 0.5014], ["Zn", "4a", 0.0265, 0.4068, 0.0201], ["Te", "4a", 0.391, 0.0855, 0.1314], ["Se", "4a", 0.39, 0.254, 0.6324], ["Se", "4a", 0.3912, 0.4172, 0.1319]], "relaxed_in": "r²SCAN+rVV10", "starting_structure": "a calculated one from the Alexandria database"}, "ground_state": {"method": "r²SCAN+rVV10", "program": "dft", "energy_above_hull_meV_per_atom": 14, "magnetic_order": "none"}, "run_times": {"this_property": ["r²SCAN+rVV10 single point with band energies, 6 runs (12 atoms, 36 k-points): from 19 s (bands at 64 k-points) to 83 s (bands at 320 k-points) on 16 vCPUs, summing to 6.1 min.", "BoltzTraP2, band interpolation and Boltzmann transport (12 atoms, 4 bands, 711 irreducible k-points): 28 s on 4 vCPUs (AMD EPYC).", "Together these used 99 vCPU-minutes."]}}